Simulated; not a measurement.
{"formula": "BaGa(BO3)F2", "space_group": "P6_3/m", "property": "point defect", "of": {"defect": "F vacancy"}, "method": {"name": "HSE06 supercell at one k-point, with the atoms held where r²SCAN left them after a search in PBEsol, and corrected for its size", "program": "VASP 6.6.1, with our DFT code for the band gap and the permittivities, and pydefect 0.10.1 for the correction", "known_error": "Seven anion vacancies' levels were 0.5 eV from measured ones on average."}, "notes": ["Charges from +1 to −1 were calculated, in a supercell of 64 atoms whose images lie 9.6 Å apart. There, at one mean-value k-point, away from Γ, VASP relaxed five defect structures with PBEsol, and then, with r²SCAN, the best at each charge that the defect held. A relaxation stops, often at its first step in the second functional, once it is predicted to gain under 4 meV more in the first or 8 meV in the second, and that gain is counted. One that runs out of steps may have up to 50 meV left. The size correction (after Kumagai and Oba) uses a static permittivity of 9.4 to 10.1 by axis.", "The remaining notes are on the crystal's structure and ground state.", "The gap in r²SCAN is typically 20 to 30% too narrow, by our tests."], "caution": "Some of these results are doubtful; see the notes after them.", "values": {"host_band_gap_eV": 7.21, "stable_charges": [1, -1], "transition_levels": [{"charges": "+1/-1", "above_valence_band_eV": 5.12, "below_conduction_band_eV": 2.09}]}, "structure": {"cell": {"a": 4.894, "c": 9.579}, "sites": [["Ba", "2b", 0, 0, 0], ["Ga", "2c", "1/3", "2/3", 0.25], ["B", "2d", "2/3", "1/3", 0.25], ["O", "6h", 0.3753, 0.0652, 0.25], ["F", "4f", "1/3", "2/3", 0.0457]], "relaxed_in": "r²SCAN", "starting_structure": "a measured one from the Crystallography Open Database"}, "ground_state": {"method": "r²SCAN", "program": "our DFT code", "energy_above_hull_meV_per_atom": 0, "magnetic_order": "none"}, "notes_on_the_results": {"notes": ["VASP then ran HSE06 on three of the defect's structures and on the perfect cell, with the atoms held. Those are the states that were stable in r²SCAN or might become so, and the hybrid hasn't tested any other charge. The valence-band top is the perfect cell's highest level, moved by r²SCAN's step from its k-point to the true top, and the gap of 7.2 eV is HSE06's by our DFT code.", "As the Fermi level rises through the gap, the defect's charge goes from +1 to −1. (+1/−1) lies 5.12 eV above the valence-band top and 2.09 eV below the conduction-band bottom. It takes more than one electron at once (negative U), and there the charge 0 lies 0.28 eV higher.", "Counting from the valence-band top, the study from r²SCAN's energies, in the same gap, has (+1/−1) at 5.00 eV.", "At a charge of +1, its nearest Ga (at first 1.96 Å away) moves about 0.2 Å outwards. At a charge of −1, its nearest Ga (at first 1.96 Å away) moves about 0.85 Å inwards.", "HSE06 often makes so wide a gap too narrow, by a few tenths of an eV or, in the widest, by over 2 eV, so levels may lie further from one edge or both than is given, and one just inside the true gap may be missed."]}, "run_times": {"this_property": ["Our DFT code, r²SCAN single point (16 atoms, 75 k-points): 12 s on 4 vCPUs (AMD EPYC).", "Our DFT code, HSE06 single point with band energies (16 atoms, 32 k-points, bands at 1 k-point): 29 s on 16 vCPUs (AMD EPYC).", "Our DFT code, r²SCAN single point with band energies (16 atoms, 108 k-points, bands at 4 k-points): 19 s on 4 vCPUs (Intel Xeon).", "Our DFT code, r²SCAN DFPT Γ-point phonons, permittivity and Born charges with their ground state (16 atoms, 75 k-points, further k-points of its own for the field's response): 20 s on 16 vCPUs (AMD EPYC).", "pydefect, finite-size charge corrections, 6 runs: 2 s each on 4 vCPUs, summing to 12 s.", "Its runs, timed or not, include those on the perfect crystal, and the semilocal search for the defect's structures."]}}